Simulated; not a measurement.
{"formula": "K3CaMg2H9", "space_group": "P-3m1", "property": "band gap", "method": {"name": "HSE06, without phonons or spin–orbit coupling, but for the values that name the coupling", "program": "dft", "known_error": "In our tests on crystals other than halides to which it gave 4 to 6 eV, HSE06 missed 14 measured band gaps by 0.4 eV on average, nearly always too narrow, and 28 edges of absorption by as much, either way."}, "values": {"band_gap_eV": 4.33, "gap_type": "indirect, but nearly direct", "valence_top_at": "L", "conduction_bottom_at": "M", "least_direct_gap_eV": 4.35, "least_direct_gap_at": "M", "band_gap_with_spin_orbit_eV": 4.33}, "structure": {"cell": {"a": 5.842, "c": 7.199}, "sites": [["K", "1a", 0, 0, 0], ["K", "2d", "1/3", "2/3", 0.3213], ["Ca", "1b", 0, 0, 0.5], ["Mg", "2d", "1/3", "2/3", 0.8389], ["H", "3e", 0.5, 0, 0], ["H", "6i", 0.1758, 0.8242, 0.6819]], "relaxed_in": "r²SCAN", "starting_structure": "a calculated one from the Alexandria database"}, "ground_state": {"method": "r²SCAN", "program": "dft", "energy_above_hull_meV_per_atom": 25, "band_gap_eV": 3.73, "magnetic_order": "none"}, "notes_on_the_results": {"notes": ["Spin–orbit coupling doesn't change the gap in r²SCAN on this structure, and so is taken not to change HSE06's."]}, "run_times": {"this_property": ["HSE06 single point with band energies (15 atoms, 36 k-points, bands at 4 k-points): 12 s on 16 vCPUs (Intel Xeon).", "r²SCAN+SOC single point with band energies (15 atoms, 4×4×4 k-mesh, with a search for the band edges over many further k-points): 6 s on 16 vCPUs (Intel Xeon).", "Together these used 4.8 vCPU-minutes.", "Of these, the runs added for a study of the band edges with spin–orbit coupling (methods run: r²SCAN+SOC) used 96 vCPU-seconds.", "A calculation may also rest on runs that weren't added for it."]}}